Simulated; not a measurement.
{"formula": "C20H40N4P2", "space_group": "P-1", "property": "relaxed structure and formation energy", "method": {"name": "r²SCAN+rVV10", "program": "dft", "known_error": "On molecular and organic crystals with hydrogen in our tests, none with a Hubbard U, it put 14 formation energies 0.1 eV per atom below their measured enthalpies, and made volumes 5% too small, on average. Its competing phases and elements may have used any of our builds. Put on one zero, their energies agreed within 0.13 meV per atom in nine of ten, but about one magnetic run in fifty ended in another state."}, "notes": ["The hull is built from a list of measured and predicted phases of these elements, in the same method. Most of those were relaxed by a learned potential and then loosely by DFT, which in a few left the potential's cell as it was.", "The formation energy leaves out zero-point energy, which matters with so much hydrogen.", "The cohesive energy is relative to free atoms, and not to free molecules.", "An organic compound can lie far above the hull and still keep, since its bonds change only over high barriers.", "The groups are judged by their atoms' distances, and leave out bonds to metals.", "A label such as C1 counts that element's sites, in the structure's order.", "The formation energy is relative to graphite, H₂ molecules, black P (measured enthalpies usually start from red P or else from white P, which lies higher) and N₂ molecules.", "Our list of phases has no other structure of this formula, so none was compared.", "In a crystal of molecules, the gap in r²SCAN+rVV10 was typically 35 to 45% narrower than by G₀W₀ in our tests."], "structure": {"cell": {"a": 6.145, "b": 9.635, "c": 10.141, "alpha": 74.23, "beta": 73.42, "gamma": 87.35}, "sites": [["C", "2i", -0.0091, 0.0716, 0.2616], ["C", "2i", 0.0907, 0.336, 0.1517], ["C", "2i", 0.1729, 0.1899, 0.2223], ["C", "2i", 0.2, 0.6145, 0.3633], ["C", "2i", 0.2302, 0.1981, 0.3571], ["C", "2i", 0.3069, 0.7309, 0.0576], ["C", "2i", 0.3901, 0.419, 0.751], ["C", "2i", 0.4209, 0.7619, 0.9181], ["C", "2i", 0.4289, 0.6919, 0.2782], ["C", "2i", 0.5047, 0.2164, 0.6373], ["H", "2i", 0.0546, 0.6303, 0.7737], ["H", "2i", 0.0554, 0.9371, 0.8323], ["H", "2i", 0.0395, 0.3299, 0.0588], ["H", "2i", 0.0517, 0.9674, 0.3103], ["H", "2i", 0.0749, 0.2128, 0.4366], ["H", "2i", 0.0638, 0.6916, 0.3709], ["H", "2i", 0.1622, 0.9044, 0.6623], ["H", "2i", 0.1583, 0.5344, 0.3154], ["H", "2i", 0.1474, 0.6701, 0.106], ["H", "2i", 0.2268, 0.4186, 0.1159], ["H", "2i", 0.2051, 0.5577, 0.4713], ["H", "2i", 0.2224, 0.3654, 0.8008], ["H", "2i", 0.3074, 0.0991, 0.4028], ["H", "2i", 0.346, 0.2892, 0.3359], ["H", "2i", 0.3451, 0.1558, 0.6977], ["H", "2i", 0.3663, 0.7291, 0.8386], ["H", "2i", 0.3855, 0.4986, 0.6518], ["H", "2i", 0.3643, 0.8607, 0.3872], ["H", "2i", 0.4251, 0.4755, 0.8232], ["H", "2i", 0.4826, 0.2856, 0.5373], ["P", "2i", 0.3794, 0.0896, 0.9767], ["N", "2i", 0.3808, 0.1511, 0.123], ["N", "2i", 0.405, 0.7893, 0.1417]], "relaxed_in": "r²SCAN+rVV10", "before_relaxation": {"source": "a measured one from the Crystallography Open Database", "space_group": "P-1", "cell": {"a": 6.314, "b": 9.803, "c": 10.356, "alpha": 73.7, "beta": 72.84, "gamma": 87.21}, "sites": [["C", "2i", 0, 0.0686, 0.2559], ["C", "2i", 0.0966, 0.3294, 0.1526], ["C", "2i", 0.1782, 0.1846, 0.2189], ["C", "2i", 0.2145, 0.6214, 0.3651], ["C", "2i", 0.2332, 0.1882, 0.3524], ["C", "2i", 0.3143, 0.7326, 0.0606], ["C", "2i", 0.3915, 0.4172, 0.7568], ["C", "2i", 0.4247, 0.7635, 0.9234], ["C", "2i", 0.4387, 0.6949, 0.2747], ["C", "2i", 0.4862, 0.2158, 0.6468], ["H", "2i", 0.0305, 0.6455, 0.778], ["H", "2i", 0.0377, 0.9322, 0.8292], ["H", "2i", 0.0516, 0.3246, 0.0711], ["H", "2i", 0.0561, 0.976, 0.2949], ["H", "2i", 0.0973, 0.2015, 0.423], ["H", "2i", 0.1019, 0.6931, 0.3757], ["H", "2i", 0.1326, 0.9125, 0.6744], ["H", "2i", 0.1723, 0.5564, 0.3194], ["H", "2i", 0.1815, 0.6752, 0.1009], ["H", "2i", 0.2163, 0.4017, 0.1222], ["H", "2i", 0.2256, 0.5675, 0.458], ["H", "2i", 0.245, 0.3707, 0.8075], ["H", "2i", 0.298, 0.0983, 0.3898], ["H", "2i", 0.3396, 0.267, 0.3299], ["H", "2i", 0.3428, 0.1681, 0.7044], ["H", "2i", 0.3766, 0.7285, 0.8596], ["H", "2i", 0.3857, 0.4852, 0.6683], ["H", "2i", 0.4038, 0.8556, 0.372], ["H", "2i", 0.4353, 0.4677, 0.8148], ["H", "2i", 0.4713, 0.2775, 0.5576], ["P", "2i", 0.3826, 0.087, 0.9776], ["N", "2i", 0.382, 0.1483, 0.1199], ["N", "2i", 0.41, 0.792, 0.1419]]}}, "values": {"formation_energy_eV_per_atom": -0.123, "energy_above_hull_meV_per_atom": 126, "cohesive_energy_eV_per_atom": 4.27, "band_gap_eV": 2.97, "gap_is_direct": false, "least_direct_gap_eV": 3.0, "density_g_per_cm3": 1.2, "volume_Å3_per_atom": 8.39, "magnetic_order": "none", "covalent_groups_of_non_metals_per_formula_unit": {"C20H40N4P2": 1}, "dimensions_of_bonding": 0, "is_polar": false, "nearest_neighbours_Å": {"C–H": 1.08, "C–N": 1.41, "P–N": 1.74}, "neighbours": {"C1, C2, C4, C5, C7 and C10": "3 H at 1.09 Å and 1 C at 1.52 to 1.53 Å", "C3 and C9": "1 N at 1.49 Å and 3 C at 1.52 to 1.53 Å", "C6 and C8": "1 H at 1.08 Å, 1 C at 1.34 Å and 1 N at 1.41 Å (C–C–N 115°)", "H1, H2, H3, H4, H5, H6, H7, H8, H9, H10, H11, H12, H13, H14, H15, H16, H17, H18, H19 and H20": "1 C at 1.08 to 1.09 Å", "P": "2 N at 1.74 Å (94° apart) and 1 P at 2.26 Å", "N1 and N2": "2 C at 1.41 to 1.49 Å (118 to 119° apart) and 1 P at 1.74 Å"}, "lowest_mixture_of_other_formulas": [{"formula": "CH4", "space_group": "I-43m", "share_of_atoms": 0.72, "formation_energy_eV_per_atom": -0.258, "structure_is_from": "the Materials Project"}, {"formula": "C", "share_of_atoms": 0.159}, {"formula": "PN2H", "space_group": "P2_12_12_1", "share_of_atoms": 0.121, "formation_energy_eV_per_atom": -0.521, "structure_is_from": "the Materials Project"}], "energy_above_that_mixture_meV_per_atom": 126}, "measured": ["Measured at 180 K: a = 6.314 Å, b = 9.803 Å, c = 10.356 Å, α = 73.70°, β = 72.84° and γ = 87.21° (Edge et al., Chemical communications (Cambridge, England), 2009; COD 7104279). The relaxed volume is 5.8% smaller. In the measured cell, the relaxed fractional coordinates put every atom but H within 0.13 Å of its measured place, and every H within 0.27 Å. A measured place of H is often rough, above all where it was found with X-rays, which hardly see H and put it too near the atom that it is bonded to."], "notes_on_the_results": {"notes": ["DFT reaches this structure both by itself and after a learned potential has taken the relaxation's first steps. No distortion of lower symmetry was looked for, except any that an order of spins or orbitals brings, so the crystal may be unstable against one.", "Its volume ends 6% smaller than in the measured structure from which it began. The calculation leaves out thermal and zero-point expansion.", "The strongest bonds, judged by their lengths, form separate C₂₀H₄₀P₂N₄ groups, and the shortest contact between those is H–H at 2.20 Å. Between atoms other than H it is C–C at 3.45 Å.", "No moments survive from a start with parallel spins.", "The band gap is indirect, from the zone-boundary point k = (0, 0.5, 0.5) to the zone-boundary point k = (0.5, 0, 0.5). The least direct gap lies at the zone-boundary point k = (0, 0.5, 0). Here k is in the reciprocal axes of the conventional cell."]}, "run_times": {"relaxation_and_ground_state": ["The learned potential PET-MAD, first guess at the structure, which DFT may not use (66 atoms): 60 s on 4 vCPUs (AMD EPYC).", "r²SCAN+rVV10 single point, 2 runs (66 atoms, 16 k-points, spin-polarised): 14 to 19 s each on 16 vCPUs (AMD EPYC).", "r²SCAN+rVV10 relaxation, 3 runs (66 atoms): from 15 s (12 k-points, 9 steps) to 29 s (16 k-points, 11 steps) on 16 vCPUs (AMD EPYC), summing to 68 s.", "r²SCAN+rVV10 single point with band energies, 2 runs (66 atoms, 16 k-points): 15 s (bands at 36 k-points) and 27 s (bands at 86 k-points) on 16 vCPUs (AMD EPYC).", "Together these used 42 vCPU-minutes."]}}